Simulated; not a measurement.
{"formula": "C9H13ClN2O6", "space_group": "P2_1", "property": "band gap", "method": {"name": "HSE06, without phonons or spin–orbit coupling, but for the values that name the coupling", "program": "dft", "known_error": ""}, "notes": ["HSE06's band edges were sought on its k-mesh, at points where the ground state's bands lie at or near their edges, and where its own levels pointed to a narrower gap. So a place that symmetry doesn't fix is usually taken from those bands, and is only rough.", "Coordinates of k are in the reciprocal axes of the conventional cell."], "values": {"band_gap_eV": 3.69, "gap_type": "direct", "valence_top_at": "near k = (0.04, 0.48, 0)", "conduction_bottom_at": "near k = (0.04, 0.48, 0)", "least_direct_gap_eV": 3.69, "band_gap_with_spin_orbit_eV": 3.69}, "structure": {"cell": {"a": 7.897, "b": 4.912, "c": 15.701, "beta": 104.48}, "sites": [["C", "2a", 0.0114, 0, 0.1655], ["C", "2a", 0.0913, 0.2379, 0.8552], ["C", "2a", 0.1648, 0.1133, 0.6734], ["C", "2a", 0.1685, 0.1474, 0.5865], ["C", "2a", 0.266, 0.2803, 0.7387], ["C", "2a", 0.2706, 0.2343, 0.8342], ["C", "2a", 0.275, 0.3503, 0.5659], ["C", "2a", 0.373, 0.4795, 0.7162], ["C", "2a", 0.3785, 0.5168, 0.6295], ["H", "2a", 0.0022, 0.1601, 0.9655], ["H", "2a", 0.0123, 0.0707, 0.8209], ["H", "2a", 0.084, -0.0465, 0.6901], ["H", "2a", 0.0926, 0.0192, 0.5348], ["H", "2a", 0.1738, 0.188, 0.2576], ["H", "2a", 0.1851, 0.3456, 0.9882], ["H", "2a", 0.1932, 0.01, 0.9678], ["H", "2a", 0.3041, 0.5397, 0.2144], ["H", "2a", 0.3153, 0.55, 0.3164], ["H", "2a", 0.3529, 0.3917, 0.8738], ["H", "2a", 0.4525, 0.6081, 0.7667], ["H", "2a", 0.4649, -0.0056, 0.8834], ["H", "2a", 0.4608, 0.6714, 0.6116], ["O", "2a", 0.0123, 0.1697, 0.1091], ["O", "2a", 0.0973, 0.018, 0.2482], ["O", "2a", 0.1855, 0.236, 0.4193], ["O", "2a", 0.3064, 0.43, 0.2665], ["O", "2a", 0.338, 0.9712, 0.8616], ["O", "2a", 0.3674, 0.5711, 0.4552], ["N", "2a", 0.121, 0.1851, 0.9504], ["N", "2a", 0.2766, 0.3876, 0.4742], ["Cl", "2a", 0.2939, 0.6807, 0.0785]], "relaxed_in": "r²SCAN+rVV10", "starting_structure": "a measured one from the Crystallography Open Database"}, "ground_state": {"method": "r²SCAN+rVV10", "program": "dft", "energy_above_hull_meV_per_atom": 270, "band_gap_eV": 2.88, "magnetic_order": "none"}, "notes_on_the_results": {"notes": ["The conduction bands are as low at a point near k = (0, 0.44, 0.48), to within 0.01 eV.", "Spin–orbit coupling doesn't change the gap in r²SCAN on this structure, and so is taken not to change HSE06's.", "The remaining notes are on the crystal's structure and ground state.", "Its volume ends 6% smaller than in the measured structure from which it began. The calculation leaves out thermal and zero-point expansion."]}, "run_times": {"this_property": ["HSE06 single point with band energies (62 atoms, 18 k-points, bands at 10 k-points): 99 s on 32 vCPUs (Intel Xeon).", "r²SCAN single point, 2 runs (62 atoms): 20 s (18 k-points) and 30 s (64 k-points) on 16 vCPUs (Intel Xeon).", "r²SCAN single point with band energies, 3 runs (62 atoms, 18 k-points): from 14 s (bands at 32 k-points) to 50 s (bands at 72 k-points) on 16 vCPUs, summing to 80 s.", "r²SCAN+SOC single point with band energies (62 atoms, 18 k-points, with a search for the band edges over many further k-points): 3.3 min on 16 vCPUs (Intel Xeon).", "Together these used 2.3 vCPU-hours.", "Of these, the runs added for a study of the band edges with spin–orbit coupling (methods run: r²SCAN, r²SCAN+SOC) used 88 vCPU-minutes.", "A calculation may also rest on runs that weren't added for it."]}}